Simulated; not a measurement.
{"formula": "LaNi5", "space_group": "Pmma", "property": "relaxed structure and ground state", "method": {"name": "r²SCAN0", "program": "dft", "in_general": "The crystal is relaxed with density functional theory in a plane-wave PAW code, using r²SCAN0, a hybrid of r²SCAN with a quarter of exact exchange, with spin. DFT starts from a learned potential's guess (PET-MAD or PET-OMat) where that lies near the starting structure, and from the starting structure too where the guess goes far. A few collinear magnetic orders are tried wherever a moment survives, and the relaxation keeps the starting symmetry unless such an order lowers it. All this is at 0 K, for perfectly ordered crystals, without zero-point energy, spin–orbit coupling, a Hubbard U or long-range dispersion forces. Here r²SCAN relaxes each crystal first and searches its magnetic orders. r²SCAN0 then relaxes it again on a coarser k-mesh, and its energy is corrected to the usual mesh by the change that r²SCAN shows between the two. In HSE06, where we tested it, that leaves an error of about 2 meV per atom in an insulator, and up to 20 in a metal. Where both functionals give a crystal no moments and a gap of over 0.15 eV, and r²SCAN shows that the coarser mesh displaces its structure, that is corrected in the same way.", "caveats": ["Elemental Ni's magnetic order and energy are in doubt, since its d orbitals have several states. In our tests in HSE06, a ferromagnet of lower symmetry lay 0.05 eV per atom below the cubic one that was compared."]}, "notes": ["r²SCAN0 began from r²SCAN's result, and ran on a coarser k-mesh. Its energy is corrected to the usual mesh by the change that r²SCAN shows between the two, which in a metal leaves it uncertain by 5 to 20 meV per atom.", "Elemental Ni's magnetic order and energy are in doubt, since its d orbitals have several states. In our tests in HSE06, a ferromagnet of lower symmetry lay 0.05 eV per atom below the cubic one that was compared."], "caution": "Some of these results are doubtful; see the notes after them.", "values": {"volume_Å3_per_atom": 14.74, "density_g_per_cm3": 8.12, "formation_energy_eV_per_atom": -0.232, "band_gap_eV": 0.0, "magnetic_order": "ferrimagnetic", "net_spin_moment_μB_per_formula_unit": 0.2, "largest_atomic_spin_moment_μB": 0.93}, "structure": {"cell": {"a": 4.891, "b": 4.168, "c": 8.677}, "sites": [["La", "2e", 0.25, 0, 0.2349], ["Ni", "2b", 0, 0.5, 0], ["Ni", "2d", 0, 0.5, 0.5], ["Ni", "2e", 0.25, 0, 0.5676], ["Ni", "2e", 0.25, 0, 0.9139], ["Ni", "2f", 0.25, 0.5, 0.755]], "relaxed_in": "r²SCAN0", "starting_structure": "a measured one from the Crystallography Open Database", "before_relaxation": {"space_group": "P6/mmm", "cell": {"a": 5.013, "c": 3.987}, "sites": [["La", "1a", 0, 0, 0], ["Ni", "2c", "1/3", "2/3", 0], ["Ni", "3g", 0.5, 0, 0.5]]}}, "measured": ["Measured at an unlisted temperature, in space group P6/mmm: a = 5.013 Å and c = 3.987 Å (Kisi et al., Journal of Alloys and Compounds, 1992; COD 1000025). The relaxed volume is 1.9% larger. The relaxed crystal is less symmetric than the measured one: its cell's shape differs by strains of up to 3.8%, and its atoms are displaced by up to 0.14 Å. The measured crystal has half as many atoms in its primitive cell."], "notes_on_the_results": {"notes": ["Relaxed LaNi₅: space group Pmma, 12 atoms in the primitive cell, 14.74 Å³ per atom, 8.12 g/cm³", "The crystal began in space group P6/mmm with 6 atoms in the primitive cell, and lost some of that symmetry.", "Neighbours: La has 18 Ni at 2.77 to 3.34 Å. Ni1 has 8 Ni (4 at 2.45 and 4 at 2.53 Å) and 4 La at 3.16 Å [distorted icosahedron]. Ni2 has 8 Ni (2 at 2.45, 4 at 2.49 and 2 at 2.53 Å) and 4 La at 3.34 Å [icosahedron]. Ni3 has 9 Ni at 2.49 to 3.01 Å and 3 La (1 at 2.89 and 2 at 2.99 Å). Ni4 has 9 Ni (6 at 2.50 to 2.53 and 3 at 2.87 to 3.01 Å) and 3 La (2 at 2.77 and 1 at 2.79 Å). Ni5 has 8 Ni at 2.45 to 2.64 Å and 4 La at 3.21 Å [distorted icosahedron].", "Formation energy: −0.232 eV per atom, from double hcp La (space group P6_3/mmc) and fcc Ni (space group Fm-3m, antiferromagnetic in the lowest state that our search found in r²SCAN0, unlike the real metal).", "Magnetism: ferrimagnetic, with a net moment of 0.20 μB per formula unit (μ₀M = 0.026 T). Spins are parallel out to 2.49 Å, and opposed in all of the Ni2–Ni5 pairs at 2.53 Å and in all of the Ni3–Ni5 pairs at 2.64 Å. The moments within atomic spheres, whose radii are about 0.4 of each atom's shortest bond and so grow with it, are Ni3 −0.86, Ni5 0.93, Ni2 −0.81, Ni1 0.83 μB. r²SCAN searched the magnetic orders from 11 collinear starts, and its best with opposed spins was then relaxed in r²SCAN0, as were parallel spins. In r²SCAN0 it lies 108 meV per Ni below them, give or take 24 on these k-meshes. In r²SCAN itself, the best order with opposed spins lies 25 meV per Ni above parallel spins.", "The d or f electrons can settle in several states. Started with a U on them, they end 6 meV per atom lower than from the usual start, before r²SCAN0 moves any atom, and that state is given. The U itself isn't in the result. In a metal so small a difference may come from the coarse k-mesh, so the other state may be the lower. In a magnetic alloy or element, r²SCAN0 has several states of the d orbitals, and one of lower symmetry may lie below this one. In our tests in HSE06 one did in four of eight such metals, by 0.04 to 0.21 eV per atom. Opposed spins can themselves lower the symmetry and reach such a state, so the difference between the two orders may be off by as much.", "r²SCAN had relaxed the crystal to 13.99 Å³ per atom.", "Band gap (r²SCAN0): none, so it is a metal."], "on_the_method": {"caveats": ["The U itself isn't in the result. In a metal so small a difference may come from the coarse k-mesh, so the other state may be the lower. In a magnetic alloy or element, r²SCAN0 has several states of the d orbitals, and one of lower symmetry may lie below this one. In our tests in HSE06 one did in four of eight such metals, by 0.04 to 0.21 eV per atom. Opposed spins can themselves lower the symmetry and reach such a state, so the difference between the two orders may be off by as much."]}}, "run_times": {"this_calculation": ["r²SCAN single point, 14 runs: from 4 s (6 atoms, 150 k-points, spin-polarised) to 51 s (12 atoms, 216 k-points, spin-polarised, light settings) on 4 vCPUs, summing to 3.9 min.", "r²SCAN single point (12 atoms, 240 k-points, spin-polarised, light settings): 25 s on 16 vCPUs (Intel Xeon).", "r²SCAN relaxation (6 atoms, 640 k-points, spin-polarised, 4 steps): 18 s on 4 vCPUs (Intel Xeon 6975P-C).", "r²SCAN single point, 4 runs (6 atoms, 441 k-points, spin-polarised, light settings): 22 to 56 s each on 4 vCPUs (AMD EPYC), summing to 2.3 min.", "r²SCAN single point, 6 runs (12 atoms, spin-polarised): from 14 s (245 k-points, light settings) to 4.7 min (500 k-points) on 16 vCPUs, summing to 14 min.", "r²SCAN relaxation (12 atoms, 504 k-points, spin-polarised, 5 steps): 7.2 min on 16 vCPUs (Intel Xeon).", "r²SCAN0 single point, 2 runs (6 atoms, 252 k-points, spin-polarised): 7.3 to 7.8 min each on 16 vCPUs (Intel Xeon).", "r²SCAN0 single point, 2 runs (12 atoms, 126 k-points, spin-polarised): 27 to 33 min each on 32 vCPUs (AMD EPYC).", "r²SCAN0 relaxation (12 atoms, 126 k-points, spin-polarised, 7 steps): 44 min on 32 vCPUs (AMD EPYC).", "r²SCAN0 relaxation (6 atoms, 252 k-points, spin-polarised, 6 steps): 13 min on 16 vCPUs (Intel Xeon).", "r²SCAN single point, with its SCF unconverged, 2 runs (12 atoms, 126 k-points, spin-polarised): 3.0 min each on 4 vCPUs (AMD EPYC).", "Together these used 70 vCPU-hours."]}}